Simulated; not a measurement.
{"formula": "BiF3", "space_group": "Imm2", "property": "Bader charges", "method": {"name": "r²SCAN+rVV10, with Bader's analysis of the density", "program": "our DFT code", "known_error": "In our tests on over 100 crystals, our DFT code's and VASP's mean charges of an element differed by 0.01 e in the median, and by about 0.3 e at most, in perchlorates, where our DFT code's match a calculation with all the electrons."}, "notes": ["A Bader charge is not an oxidation state: in a salt it's usually smaller, and in an alloy it also counts how the atoms share the space.", "Our own script averages the atoms' charges, and gives any maximum of the density on a bond between two like atoms of a non-metal or metalloid to those atoms.", "The values leave out spin–orbit coupling.", "The remaining notes are on the crystal's structure and ground state.", "Without spin–orbit coupling, the gap in r²SCAN+rVV10 of a compound of Pb, Bi or Po can be far wider than the real one, as it is in PbTe and Bi₂Te₃.", "With spin–orbit coupling a gap in r²SCAN+rVV10 is usually too narrow, so it needn't be nearer the real one than the gap without."], "caution": "The crystal's structure or ground state is in some doubt; see the notes after the results.", "values": {"mean_charges_e": {"Bi": 2.28, "F": -0.76}, "mean_basin_volumes_Å3": {"Bi": 17.3, "F": 12.9}}, "structure": {"cell": {"a": 3.85, "b": 6.178, "c": 4.711}, "sites": [["Bi", "2a", 0, 0, 0], ["F", "2b", 0, 0.5, 0.2485], ["F", "4d", 0, 0.2734, 0.7073]], "relaxed_in": "r²SCAN+rVV10", "starting_structure": "a calculated one from the Alexandria database"}, "ground_state": {"method": "r²SCAN+rVV10", "program": "our DFT code", "energy_above_hull_meV_per_atom": 55, "magnetic_order": "none"}, "notes_on_the_results": {"notes": ["The remaining notes are on the crystal's structure and ground state.", "The crystal lies 55 meV per atom above another structure of this formula, one from the Materials Project in space group Pnma."]}, "run_times": {"this_property": ["Our DFT code, r²SCAN+rVV10 single point with Bader charges (4 atoms, 640 k-points): 13 s on 4 vCPUs (Intel Xeon)."]}}